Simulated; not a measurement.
{"formula": "IrPtBi6", "space_group": "C2/m", "property": "plasma frequency and Fermi velocity", "method": {"name": "r²SCAN+rVV10", "program": "The DFT code and BoltzTraP2 26.3.1", "known_error": "In our tests on 28 metals, its plasma frequencies missed the measured ones by 13% in the median and were mostly too high, most of all in the magnets Fe and FeSn, at 1.7 and 2.6 times the measured."}, "notes": ["BoltzTraP2 interpolated the bands from 1025 irreducible k-points. The sums over the Fermi surface are at 300 K, without spin–orbit coupling. The plasma frequency is Drude's, unscreened. All electrons are taken to have one mean free path λ, which isn't calculated. Correlations that make electrons heavier are left out."], "values": {"plasma_frequency_eV": 2.48, "rms_fermi_velocity_1e5_m_per_s": 3.33, "resistivity_times_mean_free_path_1e-16_ohm_m2": 30.5, "lowest_plasma_frequency_eV": 2.36, "highest_plasma_frequency_eV": 2.57, "resistivity_times_mean_free_path_along_best_axis_1e-16_ohm_m2": 29.0, "resistivity_times_mean_free_path_along_worst_axis_1e-16_ohm_m2": 33.3}, "structure": {"cell": {"a": 13.803, "b": 9.77, "c": 9.771, "beta": 134.95}, "sites": [["Ir", "4e", 0.25, 0.25, 0], ["Pt", "4f", 0.25, 0.25, 0.5], ["Bi", "4i", 0.1569, 0, 0.3143], ["Bi", "4i", 0.169, 0, 0.014], ["Bi", "8j", 0.0023, 0.3435, 0.8395], ["Bi", "8j", 0.1563, 0.163, 0.659]], "relaxed_in": "r²SCAN+rVV10", "starting_structure": "a calculated one from the Alexandria database"}, "ground_state": {"method": "r²SCAN+rVV10", "program": "dft", "energy_above_hull_meV_per_atom": 37, "magnetic_order": "none"}, "notes_on_the_results": {"notes": ["The plasma frequency is 2.57 eV at 6° from the normal to the ab plane, 2.51 along b and 2.36 at 6° from a, with a root mean square of 2.48. On their own k-mesh, these sums have 0.62 states per eV and atom at the Fermi level.", "The resistivity times λ is 29.0 × 10⁻¹⁶ Ω m² normal to the ab plane, 29.6 along b and 33.3 along a, with a harmonic mean of 30.5."]}, "run_times": {"this_property": ["r²SCAN+rVV10 single point with band energies, 7 runs (16 atoms, 105 k-points): from 26 s (bands at 55 k-points) to 2.8 min (bands at 1,025 k-points) on 16 vCPUs, summing to 10 min.", "BoltzTraP2, band interpolation and Boltzmann transport, 4 runs (16 atoms, 5 bands): from 3 s (55 irreducible k-points) to 7 s (1,025 irreducible k-points) on 4 vCPUs (AMD EPYC), summing to 17 s.", "Together these used 2.8 vCPU-hours."]}}